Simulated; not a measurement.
{"formula": "LaPdAl2", "space_group": "Cmcm", "property": "electric field gradients and quadrupole couplings", "method": {"name": "r²SCAN", "program": "our DFT code", "known_error": "In our tests on 74 crystals, 83 quadrupole couplings of various elements lay typically 10% from the measured ones, and within 25% four times in five, though small ones can be far off."}, "notes": ["The gradients are for atoms at rest. Vzz is the tensor's principal value of largest size. A coupling is the size of eQVzz/h, for the isotope's tabulated quadrupole moment Q (Stone, IAEA, INDC(NDS)-0833, 2021).", "The gradient at Pd is what is left of large parts that cancel. In our repeats of gradients over 0.3 × 10²¹ V/m² that passed our other checks, our DFT code's and VASP's sizes differed by over a quarter at 3 of 36 sites of Pd and 12 of 55 of Pt."], "caution": "Some of these results are doubtful; see the notes after them.", "values": {"sites": {"La": {"Vzz_1e21_V_per_m2": 15.3, "asymmetry": 0.83, "isotope": "139La", "quadrupole_coupling_size_MHz": 76.3, "highest_NQR_line_MHz": 15.1}, "Pd": {"Vzz_1e21_V_per_m2": -3.18, "asymmetry": 1.0, "isotope": "105Pd", "quadrupole_coupling_size_MHz": 50.7, "highest_NQR_line_MHz": 13.4}, "Al": {"Vzz_1e21_V_per_m2": 2.14, "asymmetry": 0.22, "Vzz_axis": "along b", "isotope": "27Al", "quadrupole_coupling_size_MHz": 7.58, "highest_NQR_line_MHz": 2.25}}}, "structure": {"cell": {"a": 4.255, "b": 11.4, "c": 7.091}, "sites": [["La", "4c", 0, 0.0551, 0.25], ["Pd", "4c", 0, 0.7832, 0.25], ["Al", "8f", 0, 0.3299, 0.0579]], "relaxed_in": "r²SCAN", "starting_structure": "a calculated one from the Alexandria database"}, "ground_state": {"method": "r²SCAN", "program": "our DFT code", "energy_above_hull_meV_per_atom": 5, "magnetic_order": "none"}, "notes_on_the_results": {"notes": ["By Löwdin's projections, Al's p orbital along the axis of Vzz holds 0.72 electrons, and the two across it 0.78 each on average. These counts move charge from anions to cations, so they compare only between sites with like neighbours, and to about 0.03 electron. In our tests an imbalance of under 0.2 electron followed the gradient poorly.", "At La and Pd, a coarser mesh of k-points may change the gradient by up to a quarter, or by 0.04 × 10²¹ V/m² where it is small.", "Where the asymmetry is near 1, Vzz's sign and axis say little."]}, "run_times": {"this_property": ["Our DFT code, r²SCAN single point with electric field gradients, 2 runs (8 atoms): 8 s (1,120 k-points) and 17 s (2,400 k-points) on 16 vCPUs (AMD EPYC).", "Our DFT code, r²SCAN single point (8 atoms, 540 k-points): 21 s on 4 vCPUs (AMD EPYC).", "Together these used 8.1 vCPU-minutes."]}}